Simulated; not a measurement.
{"formula": "RbKGeSeS2", "space_group": "C2/m", "property": "spin–orbit splittings at the band edges", "method": {"name": "r²SCAN with spin–orbit coupling", "program": "dft", "known_error": "In our tests on 11 semiconductors with no atom heavier than tellurium, r²SCAN's split-off energies were typically 5% under the measured ones (in Carrier and Wei, arXiv:cond-mat/0403409), while its gaps are usually too narrow, and its spin splittings have had only one test against measurement (Sakano et al., arXiv:1205.3005)."}, "notes": ["The bands, and so the gap, were made self-consistent with spin–orbit coupling, with no atom moved.", "The crystal has an inversion, which with time reversal keeps every level twofold, so no band's spins are split.", "Coordinates of k are in the reciprocal axes of the conventional cell.", "The remaining notes are on the crystal's structure and ground state.", "The gap in r²SCAN+rVV10 is typically 20 to 30% too narrow, by our tests."], "values": {"r²SCAN_gap_without_the_coupling_eV": 2.29, "r²SCAN_gap_with_the_coupling_eV": 2.28, "valence_top_at": "Γ", "conduction_bottom_at": "zone-boundary point k = (1, 0, −0.5)", "valence_spin_splitting_meV": 0, "valence_spin_splitting_coefficient_α_eV_Å": 0, "conduction_spin_splitting_meV": 0, "conduction_spin_splitting_coefficient_α_eV_Å": 0}, "structure": {"cell": {"a": 13.592, "b": 6.854, "c": 9.684, "beta": 126.88}, "sites": [["Rb", "4i", 0.1873, 0, 0.8074], ["K", "4i", 0.4126, 0, 0.641], ["Ge", "4i", 0.1217, 0, 0.1884], ["Se", "4i", 0.3098, 0, 0.2391], ["S", "4g", 0, 0.2459, 0], ["S", "4i", 0.1195, 0, 0.409]], "relaxed_in": "r²SCAN+rVV10", "starting_structure": "a calculated one from the Open Quantum Materials Database"}, "ground_state": {"method": "r²SCAN+rVV10", "program": "dft", "energy_above_hull_meV_per_atom": 5, "magnetic_order": "none"}, "notes_on_the_results": {"notes": ["Without the coupling, neither edge is a threefold level that lies clear of the other bands, so no split-off energy is given."]}, "run_times": {"this_property": ["r²SCAN single point, 2 runs (12 atoms): 14 s (36 k-points) and 28 s (120 k-points) on 4 vCPUs (Intel Xeon).", "r²SCAN single point with band energies (12 atoms, 36 k-points, bands at 62 k-points): 12 s on 16 vCPUs (Intel Xeon).", "r²SCAN single point with band energies (12 atoms, 36 k-points, bands at 10 k-points): 17 s on 4 vCPUs (Intel Xeon).", "r²SCAN+SOC single point with band energies (12 atoms, 36 k-points, with a search for the band edges over many further k-points): 32 s on 16 vCPUs (Intel Xeon).", "Together these used 16 vCPU-minutes."]}}